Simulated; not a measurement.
{"property": "how strain changes a hop's barrier", "host": "β-Si3N4", "formula": "Si3N4", "defect": "an interstitial Mg", "symbol": "Mg_i", "method": "Plane-wave PAW DFT in our DFT code, in a supercell of 168 sites with one k-point away from Γ, Gaussian smearing of 0.01 eV and no symmetry, at 0 K and without vibrations, dispersion or spin–orbit coupling. The starts are the lowest form and the highest saddle of the lowest path for long-range travel that a search with elastic bands had found in r²SCAN, without strain and with an older build. r²SCAN relaxed the atoms to 0.005 eV/Å without strain, and to 0.01 at each strain of the series. The saddle, to twice those forces, came from a minimum-mode search that tested its curvature and order once but not its ends, and was mostly followed by relaxations across that mode and our own Newton steps along it. HSE06 and PBEsol each moved the atoms again, without strain. Each method has its own lattice and elastic constants, and its cutoff's middle is 570 eV in r²SCAN, 510 eV in HSE06 and 510 eV in PBEsol. Each relaxed cell was searched for lower electronic states. A strained one starts from the unstrained structure and magnetic order, so another form may come lower under strain. Dipoles come from the stress less the perfect supercell's, averaged over the defect's own symmetry. Charged formation energies have Kumagai and Oba's correction, with r²SCAN's static permittivity and its slope in the strain. Their dipoles take the band edge's own slope, in place of the program's estimated offset. A barrier is a plain difference of energies.", "known_error": "This kind missed its check against measurements. The main methods missed five measured migration volumes, all small, by 93% of their mean size on average. Only one was in a host with a gap, germanium, where r²SCAN has the right sign but over twice the size. No saddle's anisotropy was checked. A migration volume can depend on the supercell's size, mostly in oxides and Ge. In r²SCAN a larger supercell changed 13 of 77 migration volumes by over 10% and 0.5 Å³, with a median of 19% among those. Ten of them were among the 32 in oxides, and two among the five in Ge.", "definitions": "Strain and stress are positive in tension. The conventional cell's a lies along x and its b in the plane of x and y, and tensors are listed as xx, yy, zz, yz, xz and xy. The elastic dipole is minus the formation energy's slope in the strain, with the atoms' chemical potentials fixed. The relaxation volume is that energy's slope in the pressure, where 1 Å³ is 6.24 meV/GPa. It's the crystal's change of volume at a fixed number of sites. An atom's listed neighbours are only its nearest, and may leave out bonds that are over about a tenth longer. A charged defect's values depend on where its electrons go, and have the Fermi level tied to the valence band's top unless they name the conduction band. Where a strain splits either edge, dipoles and slopes take its mean. The barrier is the saddle's energy over the lowest form's, which needn't lie beside it, and leaves out the defect's formation. The migration dipole is the saddle's less the mean over the lowest form's orientations, and a positive migration volume means that pressure raises the barrier. Under biaxial strain the crystal is a film on the named plane with a free face, and under uniaxial stress a bar along the named direction with free sides, both by linear elasticity.", "notes": ["This charge needn't be the stable one at a given Fermi level.", "Without strain, one such path runs only along one line, or any equivalent one, and the search found none as low that spreads further."], "host_crystal": {"space_group": "P6_3/m", "a_b_c_Å": {"r²SCAN": [7.605, 7.605, 2.906], "HSE06": [7.598, 7.598, 2.903], "PBEsol": [7.624, 7.624, 2.91]}, "volume_per_atom_Å3": {"r²SCAN": 10.4, "HSE06": 10.36, "PBEsol": 10.46}, "bulk_modulus_GPa": {"r²SCAN": 254, "HSE06": 257, "PBEsol": 241}, "elastic_constants_in_r²SCAN_GPa": {"C11": 436, "C12": 197, "C13": 113, "C33": 569, "C44": 109, "C66": 120}, "band_gap_eV": {"r²SCAN": 4.99, "HSE06": 5.78, "PBEsol": 4.18}, "gap_under_pressure_meV_per_GPa": {"r²SCAN": 14.4, "HSE06": 13.8, "PBEsol": 13.3}}, "lowest_form": {"charge": 2, "net_spin_μB": 0, "structure_in_r²SCAN": {"point_group_within_0.1_Å": "-3", "in_words": "One Mg lies between the sites, with 6 N at 2.38 Å and 6 Si at 2.84 Å.", "nearest_atoms_Å": ["Mg 0.00 0.00 0.00", "N -1.30 -1.86 0.71", "N 0.96 -2.06 -0.72", "N -2.26 0.20 -0.72", "N 2.26 -0.20 0.71", "N 1.30 1.86 -0.72", "N -0.96 2.06 0.71", "Si -2.25 -1.57 -0.75", "Si -2.48 1.17 0.75", "Si 2.48 -1.17 -0.75", "Si -0.23 2.73 -0.75", "Si 2.25 1.57 0.75", "Si 0.23 -2.73 0.75"]}, "Bader_charges_and_volumes_in_r²SCAN": "Mg +1.74 e and 5.9 Å³; the perfect host's N -2.41 e and 15.9 Å³; the perfect host's Si +3.22 e and 3.1 Å³", "elastic_dipole_eV": {"r²SCAN": [5.4, 5.4, 0.2, 0.0, 0.0, 0.0], "HSE06": [5.2, 5.2, -0.1, 0.0, 0.0, 0.0], "PBEsol": [4.9, 4.9, 0.0, 0.0, 0.0, 0.0]}, "relaxation_volume_Å3": {"r²SCAN": 2.4, "HSE06": 2.2, "PBEsol": 2.3}, "relaxation_volume_with_the_Fermi_level_at_the_conduction_band_Å3": {"r²SCAN": 7.0, "HSE06": 6.7, "PBEsol": 6.5}}, "saddle": {"charge": 2, "net_spin_μB": 0, "structure_in_r²SCAN": {"point_group_within_0.1_Å": "-6", "in_words": "One Mg lies between the sites, with 3 N at 2.27 Å and 3 Si at 2.77 Å.", "nearest_atoms_Å": ["Mg 0.00 0.00 0.00", "N 0.96 -2.05 0.00", "N -2.26 0.19 0.00", "N 1.29 1.86 0.00", "Si -2.27 -1.58 0.00", "Si 2.51 -1.17 0.00", "Si -0.24 2.76 0.00"]}, "Bader_charges_and_volumes_in_r²SCAN": "Mg +1.74 e and 5.9 Å³", "elastic_dipole_eV": {"r²SCAN": [5.8, 5.8, -0.4, 0.0, 0.0, 0.0], "HSE06": [5.7, 5.7, -0.7, 0.0, 0.0, 0.0], "PBEsol": [5.3, 5.3, -0.5, 0.0, 0.0, 0.0]}, "relaxation_volume_Å3": {"r²SCAN": 2.5, "HSE06": 2.3, "PBEsol": 2.3}, "relaxation_volume_with_the_Fermi_level_at_the_conduction_band_Å3": {"r²SCAN": 7.1, "HSE06": 6.7, "PBEsol": 6.6}}, "hop": {"largest_moves_between_its_ends": "Mg by (0.0, 0.0, 1.4) Å", "barrier_eV": {"r²SCAN": 0.1, "HSE06": 0.1, "PBEsol": 0.09}, "migration_dipole_eV": {"r²SCAN": [0.4, 0.4, -0.6, 0.0, 0.0, 0.0], "HSE06": [0.5, 0.5, -0.6, 0.0, 0.0, 0.0], "PBEsol": [0.4, 0.4, -0.5, 0.0, 0.0, 0.0]}, "migration_volume_Å3": {"r²SCAN": 0.1, "HSE06": 0.1, "PBEsol": 0.1}, "slopes_of_the_barrier": {"meV_per_%_of_biaxial_strain": {"(0 0 1)": {"r²SCAN": -11, "HSE06": -12, "PBEsol": -11}}, "meV_per_%_of_strain_under_uniaxial_stress": {"[1 0 0]": {"r²SCAN": -3, "HSE06": -3, "PBEsol": -3}}}, "classical_rates_with_an_assumed_prefactor_of_1e13_per_s": {"at_400_°C": "A method's barrier is under 3 kT, so such a rate doesn't apply.", "at_1000_°C": "A method's barrier is under 3 kT, so such a rate doesn't apply."}}, "agreement_of_the_methods": "Each of the defect's volumes and slopes has 3 methods. Of the 5 that aren't close to zero, they agree on every sign, and their range is a median 7% of the largest size. With r²SCAN in VASP at 600 eV, on the same lattice, elastic constants and k-points, the migration volume is 0.1 Å³ against 0.1, which differs by 0% of the host's volume per atom. Its dipole's components change by up to 0.0 eV and its principal values by 0.0, of at most 0.6.", "series_in_r²SCAN": {"hydrostatic_pressure": {"volume_change_%": [-1.5, 0.0, 1.5], "pressure_GPa": [3.93, 0.0, -3.69], "lowest_form": {"mean_distance_from_Mg_to_its_6_nearest_N_Å": [2.37, 2.381, 2.392]}, "saddle": {"mean_distance_from_Mg_to_its_3_nearest_N_Å": [2.259, 2.266, 2.273]}, "barrier_eV": [0.103, 0.101, 0.1]}, "biaxial_strain_on_(0 0 1)": {"strain_%": [-2.0, -1.0, 0.0, 1.0, 2.0], "stress_GPa": [-12.22, -6.0, 0.0, 5.76, 11.26], "volume_change_per_unit_strain": 1.6, "lowest_form": {"mean_distance_from_Mg_to_its_6_nearest_N_Å": [2.337, 2.359, 2.381, 2.403, 2.424]}, "saddle": {"mean_distance_from_Mg_to_its_3_nearest_N_Å": [2.23, 2.248, 2.266, 2.283, 2.303]}, "barrier_eV": [0.125, 0.113, 0.101, 0.091, 0.08]}, "uniaxial_stress_along_[1 0 0]": {"strain_%": [-1.0, 0.0, 1.0], "stress_GPa": [-3.38, 0.0, 3.43], "volume_change_per_unit_strain": 0.46, "lowest_form": {"mean_distance_from_Mg_to_its_6_nearest_N_Å": [2.375, 2.381, 2.387]}, "saddle": {"mean_distance_from_Mg_to_its_3_nearest_N_Å": [2.261, 2.266, 2.272]}, "barrier_eV": [0.102, 0.101, 0.096]}}, "run_times": ["r²SCAN relaxation and search for lower states of the perfect supercell, in our DFT code (168 atoms): 95 s on 8 vCPUs (AMD EPYC).", "r²SCAN relaxation and search for lower states, in our DFT code (169 atoms): 96 s on 8 vCPUs (AMD EPYC).", "r²SCAN relaxations and searches for lower states under strain of the perfect supercell, in our DFT code, 3 runs (168 atoms): 158 to 314 s each on 8 vCPUs (AMD EPYC).", "r²SCAN relaxations and searches for lower states under strain, in our DFT code (169 atoms): 878 s on 8 vCPUs (AMD EPYC).", "r²SCAN saddle search and search for lower states, in our DFT code (169 atoms): 394 s on 8 vCPUs (AMD EPYC).", "r²SCAN saddle searches and searches for lower states under strain, in our DFT code (169 atoms): 639 s on 8 vCPUs (AMD EPYC).", "HSE06 relaxation and search for lower states of the perfect supercell, in our DFT code (168 atoms): 25 s on one H200.", "HSE06 relaxation and search for lower states, in our DFT code (169 atoms): 24 s on one H200.", "HSE06 saddle search and search for lower states, in our DFT code (169 atoms): 25 s on one H200.", "PBEsol relaxation and search for lower states of the perfect supercell, in our DFT code (168 atoms): 61 s on 8 vCPUs (AMD EPYC).", "PBEsol relaxation and search for lower states, in our DFT code (169 atoms): 62 s on 8 vCPUs (AMD EPYC).", "PBEsol saddle search and search for lower states, in our DFT code (169 atoms): 57 s on 8 vCPUs (AMD EPYC)."]}